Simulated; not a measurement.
{"formula": "C8H24FeGe4N2S10", "space_group": "I-4", "property": "surface energy and band edges", "of": {"face": "(1 0 0)", "termination": "S (out of H3S2), with half a plane of S at 0.94 Å, H at 1.28 Å, H at 1.44 Å, Ge at 1.63 Å, H3S (out of H3S2) at 1.92 Å, CH at 2.15 Å, CS at 2.24 Å, 2 H at 2.37 Å, GeCH2 at 2.70 Å, H at 2.85 Å, CH at 3.05 Å, FeN2S2 at 3.32 Å, CH at 3.58 Å, H at 3.79 Å, GeCH2 at 3.93 Å, 2 H at 4.26 Å, CS at 4.39 Å, CH at 4.49 Å and H3S2 at 4.71 Å beneath it as cut"}, "method": {"name": "r²SCAN+rVV10 on a slab", "program": "dft"}, "notes": ["The cut isn't flat, but goes round some atoms.", "The cut breaks 1.5 Fe–S (2.31 Å) bonds per nm², for the two new faces together.", "The slab is bare and stoichiometric. A learned potential (PET-OMat) chose its cut and starting positions, from which r²SCAN+rVV10 relaxed it.", "The remaining notes are on the crystal's structure and ground state.", "Without a U, the gap in r²SCAN+rVV10 of a compound with moments on an open d shell can be several times too narrow.", "r²SCAN+rVV10 can choose the wrong magnetic order, or give one to a crystal that really has none."], "caution": "Some of these results are doubtful; see the notes after them.", "structure": {"cell": {"a": 9.368, "c": 14.181}, "sites": [["N", "2a", 0, 0, 0], ["N", "2c", 0, 0.5, 0.25], ["H", "8g", -0.0265, 0.151, 0.1058], ["H", "8g", 0.0702, 0.8539, 0.8966], ["H", "8g", 0.0628, 0.6414, 0.1445], ["H", "8g", 0.1014, 0.6244, 0.3536], ["H", "8g", 0.0501, 0.283, 0.2343], ["H", "8g", 0.2003, 0.9001, 0.9838], ["Fe", "2b", 0, 0, 0.5], ["Ge", "8g", 0.0684, 0.6797, 0.6603], ["C", "8g", 0.0306, 0.3748, 0.1889], ["C", "8g", 0.06, 0.1146, 0.0609], ["S", "4f", 0, 0.5, 0.5653], ["S", "8g", 0.1152, 0.2461, 0.7479], ["S", "8g", 0.146, 0.1592, 0.421]], "relaxed_in": "r²SCAN+rVV10", "starting_structure": "a calculated one from the Materials Project", "slab": {"atoms": 196, "thickness_A": 18.7, "surface_cell": {"a": 9.37, "b": 14.18, "gamma": 90.0}}}, "values": {"surface_energy_J_per_m2": null, "ionisation_energy_eV": null, "electron_affinity_eV": null}, "ground_state": {"method": "r²SCAN+rVV10", "program": "dft", "energy_above_hull_meV_per_atom": 60, "magnetic_order": "antiferromagnetic"}, "notes_on_the_results": {"notes": ["More than 3.5 Å below the face, neighbouring atoms move 0.9 Å against each other as the slab relaxes, so it may no longer be a piece of this crystal. So its figures are unreliable, and none is given as a value.", "The remaining notes are on the crystal's structure and ground state.", "The spins lie 9.4 Å or more apart and hardly couple, so they would be paramagnetic at all but the lowest temperatures."], "on_the_method": {"known_error": "None applies, since it gives no value."}}, "run_times": {"this_property": ["The learned potential PET-OMat, first guess at the structure, which DFT may not use (98 atoms): 25 s on 4 vCPUs (AMD EPYC).", "The learned potential PET-OMat, screening and relaxations of candidate slabs, 6 runs: from 7 s (at most 96 atoms) to 16 min (at most 200 atoms, 4 faces) on 16 vCPUs, summing to 52 min.", "r²SCAN+rVV10 single point, 17 runs (spin-polarised): from 31 s (98 atoms, 9 k-points, cell with vacuum) to 29 min (196 atoms, 24 k-points, cell with vacuum) on 16 vCPUs, summing to 2.1 h.", "r²SCAN+rVV10 single point, 2 runs (spin-polarised): 8.1 min (98 atoms, 216 k-points) and 24 min (294 atoms, 24 k-points, cell with vacuum) on 32 vCPUs (Intel Xeon).", "r²SCAN+rVV10 relaxation in a fixed cell, 7 runs (spin-polarised, cell with vacuum): from 2.0 min (98 atoms, 4 k-points, 8 steps) to 29 min (196 atoms, 12 k-points, 8 steps) on 16 vCPUs, summing to 76 min.", "HSE06 single point with band energies (98 atoms, 4 k-points, bands at 1 k-point, spin-polarised): 52 s on 32 vCPUs (Intel Xeon).", "r²SCAN+rVV10 single point with band energies (98 atoms, 8 k-points, bands at 1 k-point, spin-polarised): 27 s on 16 vCPUs (Intel Xeon).", "HSE06 single point (98 atoms, 9 k-points, spin-polarised, cell with vacuum): 7.4 min on 16 vCPUs (AMD EPYC).", "Together these used 88 vCPU-hours.", "These runs were for 6 cuts of its faces together."]}}